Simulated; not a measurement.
{"formula": "ScMgPt2Ga4", "space_group": "Amm2", "property": "electric field gradients and quadrupole couplings", "method": {"name": "r²SCAN", "program": "dft", "known_error": "These runs use's own PAW data, which differ from the ground state's."}, "notes": ["The gradients are for atoms at rest. Vzz is the tensor's principal value of largest size. A coupling is the size of eQVzz/h, for the isotope's tabulated quadrupole moment Q (Stone, IAEA, INDC(NDS)-0833, 2021). A site's number counts its element's sites in the structure's order.", "Spin–orbit coupling is left out, which can move the gradients at and beside Pt. In our tests it moved some heavy elements' by next to nothing, and Bi's in Bi₂Se₃ by over half."], "caution": "Some of these results are doubtful; see the notes after them.", "structure": {"cell": {"a": 6.84, "b": 4.135, "c": 9.582}, "sites": [["Sc", "2a", 0, 0, 0], ["Mg", "2b", 0.5, 0, 0.1566], ["Pt", "2a", 0, 0, 0.2863], ["Pt", "2b", 0.5, 0, 0.8711], ["Ga", "4c", 0.2012, 0, 0.71], ["Ga", "4c", 0.2997, 0, 0.445]], "relaxed_in": "r²SCAN", "starting_structure": "a calculated one from the Open Quantum Materials Database"}, "values": {"sites": {"Sc": {"Vzz_1e21_V_per_m2": 4.63, "asymmetry": 0.95, "isotope": "45Sc", "quadrupole_coupling_size_MHz": 24.6, "highest_NQR_line_MHz": 4.77}, "Mg": {"Vzz_1e21_V_per_m2": 1.74, "asymmetry": 0.92, "isotope": "25Mg", "quadrupole_coupling_size_MHz": 8.4, "highest_NQR_line_MHz": 2.25}, "Pt1": {"Vzz_1e21_V_per_m2": 11.5, "asymmetry": 0.63, "Vzz_axis": "along a"}, "Pt2": {"Vzz_1e21_V_per_m2": -4.17, "asymmetry": 0.33, "Vzz_axis": "along b"}, "Ga1": {"Vzz_1e21_V_per_m2": 2.3, "asymmetry": 0.2, "isotope": "69Ga", "quadrupole_coupling_size_MHz": 9.49, "highest_NQR_line_MHz": 4.78}, "Ga2": {"Vzz_1e21_V_per_m2": 4.82, "asymmetry": 0.14, "isotope": "69Ga", "quadrupole_coupling_size_MHz": 19.9, "highest_NQR_line_MHz": 9.99}}}, "ground_state": {"method": "r²SCAN", "program": "dft", "energy_above_hull_meV_per_atom": 12, "magnetic_order": "none"}, "notes_on_the_results": {"notes": ["At Pt2, a coarser mesh of k-points changes the gradient by 9%.", "By Löwdin's projections in the DFT code, Pt1's d orbitals hold 8.98 electrons, and dxy + dx²−y² − (dxz + dyz)/2 − dz² is −0.01, with z along the axis of Vzz; Pt2's d orbitals hold 9.07 electrons, and dxy + dx²−y² − (dxz + dyz)/2 − dz² is +0.01, with z along the axis of Vzz. These counts move charge from anions to cations, so they compare only between sites with like neighbours, and to about 0.03 electron. A positive imbalance makes Vzz more positive, but uneven p orbitals, which aren't counted, often outweigh it.", "The gradient at Pt1 and Pt2 is what is left of large parts that cancel.", "At Sc, Mg, Ga1 and Ga2, a coarser mesh of k-points may change the gradient by up to a quarter, or by 0.04 × 10²¹ V/m² where it is small.", "We haven't compared a gradient at Pt1 and Pt2 with measurement, so the known error doesn't cover it.", "Where the asymmetry is near 1, Vzz's sign and axis say little."]}, "run_times": {"this_property": ["r²SCAN single point with electric field gradients (8 atoms, 2,880 k-points): 1.9 min on 4 vCPUs (Intel Xeon).", "r²SCAN single point with electric field gradients on a coarser k-mesh as a check (8 atoms, 1,350 k-points): 2.0 min on 4 vCPUs (Intel Xeon).", "r²SCAN single point (8 atoms, 800 k-points): 42 s on 4 vCPUs (AMD EPYC).", "Together these used 18 vCPU-minutes."]}}